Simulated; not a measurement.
{"formula": "HoRuSi", "space_group": "Pnma", "property": "surface energy and work function", "of": {"face": "(0 0 1)", "termination": "Ho, with Si at 0.57 Å beneath it as cut"}, "method": {"name": "r²SCAN on a slab", "program": "our DFT code", "known_error": "In our r²SCAN tests, work functions were 0.2 eV too low on average and up to 0.7 (37 faces of 16 crystals), and five elements' mean surface energies within 21% of measurement; compounds' are untested."}, "notes": ["The surface stress is rough: in our test on one face of a metal, it went from 0.8 to 1.9 N/m with the mesh and the thickness.", "The cut breaks 20.0 Ho–Ru (2.91 to 2.92 Å), 20.0 Ho–Si (2.98 to 3.20 Å), 6.7 Ho–Ho (3.58 Å) and 6.7 Ru–Si (2.53 Å) bonds per nm², for the two new faces together.", "The slab is bare and stoichiometric. A learned potential (PET-OMat) chose its cut and starting positions, from which r²SCAN relaxed it. A reconstruction may have been missed, and no other thickness was tried.", "The remaining notes are on the crystal's structure and ground state.", "Ho is calculated as trivalent, with its 4f electrons held in the core, so their moment and levels are left out. Its PAW file is pslibrary's, regenerated with an added f projector that was set by agreement with VASP."], "structure": {"cell": {"a": 6.948, "b": 4.313, "c": 7.024}, "sites": [["Ho", "4c", 0.0151, 0.25, 0.1873], ["Ru", "4c", 0.3472, 0.25, 0.9334], ["Si", "4c", 0.1952, 0.25, 0.6063]], "relaxed_in": "r²SCAN", "starting_structure": "a calculated one from the Materials Project", "slab": {"atoms": 24, "thickness_A": 14.0, "surface_cell": {"a": 4.31, "b": 6.95, "gamma": 90.0}}}, "values": {"surface_energy_J_per_m2": 1.74, "work_function_eV": 2.79, "tensile_surface_stress_averaged_over_directions_N_per_m": 2.8, "outer_atoms_move_out_from_slab_middle_A": {"Ho": -0.05}}, "ground_state": {"method": "r²SCAN", "program": "our DFT code", "energy_above_hull_meV_per_atom": 0, "magnetic_order_without_4f_moments": "none"}, "notes_on_the_results": {"notes": ["The remaining notes are on the crystal's structure and ground state.", "An estimate puts this formula's other structure higher. It rests on a stored DFT result in VASP's r²SCAN, shifted by a fit to the scale of our DFT code's r²SCAN. Only the shift depends on a structure that a learned potential relaxed."]}, "run_times": {"this_property": ["The learned potential PET-OMat, first guess at the structure, which DFT may not use (12 atoms): 12 s on 4 vCPUs (AMD EPYC).", "The learned potential PET-OMat, screening and relaxations of candidate slabs, 3 runs (at most 112 atoms): from 38 s (1 face) to 4.2 min (14 faces) on 16 vCPUs (AMD EPYC), summing to 5.5 min.", "Our DFT code, r²SCAN relaxation in a fixed cell, 3 runs (cell with vacuum): from 33 s (24 atoms, 54 k-points, 7 steps) to 80 s (36 atoms, 36 k-points, 6 steps) on 16 vCPUs, summing to 2.5 min.", "Our DFT code, r²SCAN single point, 2 runs: 1.9 min (12 atoms, 1,092 k-points) and 5.9 min (36 atoms, 78 k-points, cell with vacuum) on 4 vCPUs (Intel Xeon).", "Our DFT code, r²SCAN single point, 4 runs: from 13 s to 24 s (both of those: 12 atoms, 1,040 k-points) on 16 vCPUs, summing to 80 s.", "Together these used 3.0 vCPU-hours.", "These runs were for 3 cuts of its faces together."]}}